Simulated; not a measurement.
{"formula": "SrBiO3", "space_group": "P2_1/c", "property": "orbital make-up of the electronic states", "method": {"name": "r²SCAN, with Löwdin's projections of the states", "program": "our DFT code", "known_error": "In our tests on 61 crystals, our DFT code and VASP agreed within 0.05 eV on a centre and 1 point on a share nine times in ten, but another choice of orbitals often changes a share by 10 to 60% of itself, and typically moves a centre by 0.1 eV, or by 0.3 for an early metal's d and 0.7 for a metal's p."}, "notes": ["Our DFT code projects the states on free atoms' orbitals, made orthogonal by Löwdin's method, and our own script averages over energy, so counts and shares are approximate.", "A shell's centre is the mean energy of the middle 80% of its filled states, over all its element's atoms, and its marks are the means around their 10% and 90% points. Its count includes its share of the bonds, so a formally empty shell has one too.", "What a shell has below the lowest energy that is counted, as in the 2s bands of N, O and F, is left out, so its count can be short.", "Energies are from the valence-band top, and states are counted down to −12 eV, or −17 for Bi 6s. A shell may have gaps between its marks, so its centre is a mean and needn't be a level. Weight in a distant band can pull a mark far out, and the centre too.", "The shares of the highest filled and the lowest empty state are means over any states that are degenerate with them. Those within 0.3 eV can differ, since a flatter band nearby can outweigh that state.", "The rest of the states lies in shells that aren't named, such as most elements' outer s, or in no orbital, as between the atoms. Most metals' empty p shells aren't projected on, so their neighbours' counts and shares take in part of that weight.", "The empty d shell of Sr is projected on for the shares, and not for the counts.", "The d shell of Sr is wide enough to take in part of the neighbours' states, so its weight in the filled states can be too high.", "These states are calculated without spin–orbit coupling, which would split Bi 6p.", "The remaining notes are on the crystal's structure and ground state.", "With spin–orbit coupling a gap in r²SCAN is usually too narrow, so it needn't be nearer the real one than the gap without."], "caution": "The crystal's structure or ground state is in some doubt; see the notes after the results.", "values": {"filled_shells": {"Bi 6s": {"electrons_per_atom": 1.4, "centre_eV": -8.96, "lower_mark_eV": -10.9, "upper_mark_eV": -1.5}, "Bi 6p": {"electrons_per_atom": 1.2, "centre_eV": -4.52, "lower_mark_eV": -5.8, "upper_mark_eV": -2.9}, "O 2p": {"electrons_per_atom": 5.1, "centre_eV": -2.71, "lower_mark_eV": -5.3, "upper_mark_eV": -1.6}}, "shares_within_0.3_eV_of_the_valence_band_top_percent": {"O 2p": 72, "Bi 6s": 21, "Bi 6p": 2, "Sr 4d": 2, "the rest": 4}, "shares_within_0.3_eV_of_the_conduction_band_bottom_percent": {"O 2p": 47, "Bi 6s": 27, "Bi 6p": 16, "Sr 4d": 3, "the rest": 8}, "shares_of_the_highest_filled_state_percent": {"O 2p": 73, "Bi 6s": 21, "Bi 6p": 1, "Sr 4d": 1, "the rest": 3}, "shares_of_the_lowest_empty_state_percent": {"O 2p": 45, "Bi 6s": 26, "Bi 6p": 17, "Sr 4d": 4, "the rest": 8}}, "structure": {"cell": {"a": 5.948, "b": 6.128, "c": 10.362, "beta": 124.94}, "sites": [["Sr", "4e", 0.2365, 0.0502, 0.7507], ["Bi", "2a", 0, 0, 0], ["Bi", "2d", 0.5, 0, 0.5], ["O", "4e", 0.1298, 0.2154, 0.4413], ["O", "4e", 0.2344, 0.6932, 0.4476], ["O", "4e", 0.3419, 0.0417, 0.2376]], "relaxed_in": "r²SCAN", "starting_structure": "a measured one from the Crystallography Open Database"}, "ground_state": {"method": "r²SCAN", "program": "our DFT code", "energy_above_hull_meV_per_atom": 0, "magnetic_order": "none"}, "notes_on_the_results": {"notes": ["The remaining notes are on the crystal's structure and ground state.", "Learned potentials relaxed some other structures of this formula and put them higher, and DFT didn't calculate them, so one may still be lower.", "At its size, the gap in r²SCAN is typically 20 to 40% too narrow, by our tests, and can be under half the real one."]}, "run_times": {"this_property": ["Our DFT code, r²SCAN single point with density of states, 2 runs (20 atoms, 100 k-points, 630-point k-mesh for the density of states): 27 to 31 s each on 16 vCPUs (AMD EPYC).", "Of these, the runs added for the analysis of the shells used 7.2 vCPU-minutes.", "Of these, the runs added for the analysis of the band edges used 8.3 vCPU-minutes."]}}